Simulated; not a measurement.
{"formula": "ZrRh3B", "space_group": "Pm-3m", "property": "core-level shift in X-ray photoemission", "of": {"line": "B 1s", "reference": "ZrB₂, in space group 191"}, "method": {"name": "r²SCAN without spin–orbit coupling, with a core electron taken out of one atom in a supercell of 40 atoms, and the valence electrons relaxed (ΔSCF). Our own script subtracts the reference crystal's result", "program": "VASP 6.6.1", "known_error": "In our tests on 43 lines of metals it missed the measured shifts by 0.3 eV on average, and Pd's and Pt's in intermetallics were about 0.6 too high."}, "notes": ["A positive shift is a higher binding energy than the reference's. The initial-state part is from the level's depth in the ground state, and the screening part is positive where the hole is screened less well than in the reference. Satellites, vibrations and surfaces are left out.", "The level's depth is from the crystal's own cell, and the screening part from two runs of the supercell with the same settings, with the hole and without. There the hole's atom is a species of its own, and the others may have softer PAW files.", "The reference was calculated at its measured structure."], "caution": "Some of these results are doubtful; see the notes after them.", "values": {"binding_energy_from_the_fermi_level_eV": 188.21, "binding_energy_shift_eV": 0.31, "initial_state_part_eV": 0.55, "screening_part_eV": -0.24, "counted_from": "the Fermi level", "reference_counted_from": "the Fermi level"}, "structure": {"cell": {"a": 4.11}, "sites": [["Zr", "1a", 0, 0, 0], ["Rh", "3c", 0, 0.5, 0.5], ["B", "1b", 0.5, 0.5, 0.5]], "relaxed_in": "r²SCAN", "starting_structure": "a calculated one from the Materials Project"}, "ground_state": {"method": "r²SCAN", "program": "our DFT code", "energy_above_hull_meV_per_atom": 36, "magnetic_order": "none"}, "notes_on_the_results": {"notes": ["The crystal has too few states at the Fermi level to take the hole's electron, so the supercell is left charged, with no correction for that. The energies may be too low by 0.1 to 0.3 eV."]}, "run_times": {"this_property": ["VASP, r²SCAN ground state with its core levels, 2 runs: 29 s (3 atoms, 8,379 k-points) and 49 s (5 atoms, 1,372 k-points) on 16 vCPUs (AMD EPYC).", "VASP, r²SCAN ΔSCF core-level binding energy from a ground state and a core-hole run, 3 runs: from 3.9 min (40 atoms, 54 k-points) to 12 min (81 atoms, 48 k-points) on 16 vCPUs, summing to 25 min.", "Together these used 7.1 vCPU-hours.", "Its runs, timed or not, include those on its reference."]}}